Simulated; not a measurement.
{"formula": "Y2MnCrO6", "space_group": "P2_1/c", "property": "band gap", "method": {"name": "HSE06, without phonons or spin–orbit coupling", "program": "dft", "known_error": "In our tests on 44 magnetic insulators of 3d metals, HSE06 missed the measured gap, mostly an edge of absorption, by 0.7 eV on average, and was usually too wide."}, "notes": ["Whether the gap is direct is judged in the zone of the magnetic cell, which is twice as large as the crystal's primitive cell and folds its bands.", "Excitations within a partly filled d shell can absorb light far below this gap.", "The remaining notes are on the crystal's structure and ground state.", "r²SCAN+U can choose the wrong magnetic order, or give one to a crystal that really has none."], "values": {"band_gap_eV": 2.53, "gap_type": "indirect", "least_direct_gap_eV": 2.76, "sizes_of_the_largest_moments_within_atomic_spheres_μB": {"Mn": 3.28, "Cr": 2.39}}, "structure": {"cell": {"a": 5.291, "b": 5.679, "c": 9.047, "beta": 125.21}, "sites": [["Y", "4e", 0.2696, 0.074, 0.7506], ["Mn", "2a", 0, 0, 0], ["Cr", "2d", 0.5, 0, 0.5], ["O", "4e", 0.1359, 0.0372, 0.2445], ["O", "4e", 0.2535, 0.6838, 0.0568], ["O", "4e", 0.3649, 0.1953, 0.0524]], "relaxed_in": "r²SCAN+U (U = 1.7 eV on Mn and 1 eV on Cr)", "starting_structure": "a calculated one from the Materials Project"}, "ground_state": {"method": "r²SCAN+U", "program": "dft", "energy_above_hull_meV_per_atom": 26, "band_gap_eV": 1.12, "magnetic_order": "antiferromagnetic"}, "notes_on_the_results": {"notes": ["The remaining notes are on the crystal's structure and ground state.", "Another structure of this formula, one from the Materials Project in space group P2_1/c too but with its atoms arranged differently, lies 16 meV per atom below the crystal."]}, "run_times": {"this_property": ["HSE06 single point with band energies (40 atoms, 16 k-points, bands at 2 k-points, spin-polarised): 9.9 min on 16 vCPUs (AMD EPYC)."]}}